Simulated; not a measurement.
{"formula": "C6H11NO3S", "space_group": "C2", "property": "electric field gradients and quadrupole couplings", "method": {"name": "r²SCAN+rVV10", "program": "dft", "known_error": "In our tests on 74 crystals, 83 quadrupole couplings of various elements lay typically 10% from the measured ones, and within 25% four times in five, though small ones can be far off."}, "notes": ["The gradients are for atoms at rest. Vzz is the tensor's principal value of largest size. A coupling is the size of eQVzz/h, for the isotope's tabulated quadrupole moment Q (Stone, IAEA, INDC(NDS)-0833, 2021). A site's number counts its element's sites in the structure's order.", "Our tests had no ²H, and no ¹⁴N in a molecule. Where water or a CH₃, NH₃ or NH₄ group turns, a measured coupling is an average, and can be far smaller.", "The remaining notes are on the crystal's structure and ground state.", "In a crystal of molecules, the gap in r²SCAN+rVV10 was typically 35 to 45% narrower than by G₀W₀ in our tests."], "caution": "Some of these results are doubtful; see the notes after them.", "values": {"sites": {"C1": {"Vzz_1e21_V_per_m2": -2.59, "asymmetry": 0.82}, "C2": {"Vzz_1e21_V_per_m2": 3.7, "asymmetry": 0.31}, "C3": {"Vzz_1e21_V_per_m2": 2.1, "asymmetry": 0.35}, "C4": {"Vzz_1e21_V_per_m2": 2.63, "asymmetry": 0.1}, "C5": {"Vzz_1e21_V_per_m2": 2.68, "asymmetry": 0.39}, "C6": {"Vzz_1e21_V_per_m2": 4.55, "asymmetry": 0.34}, "H1": {"Vzz_1e21_V_per_m2": 2.71, "asymmetry": 0.08, "isotope": "2H", "quadrupole_coupling_size_MHz": 0.187, "highest_NQR_line_MHz": 0.144}, "H2": {"Vzz_1e21_V_per_m2": 2.76, "asymmetry": 0.03, "isotope": "2H", "quadrupole_coupling_size_MHz": 0.191, "highest_NQR_line_MHz": 0.144}, "H3": {"Vzz_1e21_V_per_m2": 2.65, "asymmetry": 0.03, "isotope": "2H", "quadrupole_coupling_size_MHz": 0.183, "highest_NQR_line_MHz": 0.139}, "H4": {"Vzz_1e21_V_per_m2": 2.54, "asymmetry": 0.02, "isotope": "2H", "quadrupole_coupling_size_MHz": 0.176, "highest_NQR_line_MHz": 0.133}, "H5": {"Vzz_1e21_V_per_m2": 2.61, "asymmetry": 0.06, "isotope": "2H", "quadrupole_coupling_size_MHz": 0.18, "highest_NQR_line_MHz": 0.138}, "H6": {"Vzz_1e21_V_per_m2": 2.69, "asymmetry": 0.05, "isotope": "2H", "quadrupole_coupling_size_MHz": 0.186, "highest_NQR_line_MHz": 0.142}, "H7": {"Vzz_1e21_V_per_m2": 2.79, "asymmetry": 0.04, "isotope": "2H", "quadrupole_coupling_size_MHz": 0.193, "highest_NQR_line_MHz": 0.147}, "H8": {"Vzz_1e21_V_per_m2": 2.88, "asymmetry": 0.2, "isotope": "2H", "quadrupole_coupling_size_MHz": 0.199, "highest_NQR_line_MHz": 0.159}, "H9": {"Vzz_1e21_V_per_m2": 2.8, "asymmetry": 0.04, "isotope": "2H", "quadrupole_coupling_size_MHz": 0.193, "highest_NQR_line_MHz": 0.147}, "H10": {"Vzz_1e21_V_per_m2": 3.06, "asymmetry": 0.16, "isotope": "2H", "quadrupole_coupling_size_MHz": 0.211, "highest_NQR_line_MHz": 0.167}, "H11": {"Vzz_1e21_V_per_m2": 2.67, "asymmetry": 0.05, "isotope": "2H", "quadrupole_coupling_size_MHz": 0.185, "highest_NQR_line_MHz": 0.141}, "O1": {"Vzz_1e21_V_per_m2": -11.8, "asymmetry": 0.82, "isotope": "17O", "quadrupole_coupling_size_MHz": 7.32, "highest_NQR_line_MHz": 1.99}, "O2": {"Vzz_1e21_V_per_m2": 15.6, "asymmetry": 0.7, "isotope": "17O", "quadrupole_coupling_size_MHz": 9.64, "highest_NQR_line_MHz": 2.68}, "O3": {"Vzz_1e21_V_per_m2": 15.6, "asymmetry": 0.99, "isotope": "17O", "quadrupole_coupling_size_MHz": 9.64, "highest_NQR_line_MHz": 2.55}, "N": {"Vzz_1e21_V_per_m2": -8.28, "asymmetry": 0.31, "Vzz_axis": "at 81° to the line to its nearest atom, an H", "isotope": "14N", "quadrupole_coupling_size_MHz": 4.09, "highest_NQR_line_MHz": 3.39}, "S": {"Vzz_1e21_V_per_m2": -26.4, "asymmetry": 0.62, "isotope": "33S", "quadrupole_coupling_size_MHz": 44.4, "highest_NQR_line_MHz": 23.6}}}, "structure": {"cell": {"a": 9.599, "b": 7.994, "c": 11.291, "beta": 110.42}, "sites": [["C", "4c", 0.0841, 0, 0.1608], ["C", "4c", 0.1154, 0.4439, 0.9201], ["C", "4c", 0.1575, 0.2653, 0.6313], ["C", "4c", 0.1681, 0.918, 0.6429], ["C", "4c", 0.1659, 0.4648, 0.8073], ["C", "4c", 0.2315, 0.3042, 0.7702], ["H", "4c", 0.0161, 0.3658, 0.8924], ["H", "4c", 0.0476, 0.9229, 0.6177], ["H", "4c", 0.0396, 0.2411, 0.6133], ["H", "4c", 0.0709, 0.5115, 0.7278], ["H", "4c", 0.087, 0.5678, 0.9469], ["H", "4c", 0.1661, 0.3738, 0.5751], ["H", "4c", 0.1991, 0.803, 0.6063], ["H", "4c", 0.2038, 0.1862, 0.1149], ["H", "4c", 0.2215, 0.9195, 0.7452], ["H", "4c", 0.1897, 0.9383, 0.9392], ["H", "4c", 0.2246, 0.199, 0.829], ["O", "4c", 0.0416, 0.0592, 0.8721], ["O", "4c", 0.1117, 0.8402, 0.2004], ["O", "4c", 0.2239, 0.3641, 0.0234], ["N", "4c", 0.2089, 0.0781, 0.1651], ["S", "4c", 0.2322, 0.0899, 0.5715]], "relaxed_in": "r²SCAN+rVV10", "starting_structure": "a measured one from the Crystallography Open Database"}, "ground_state": {"method": "r²SCAN+rVV10", "program": "dft", "energy_above_hull_meV_per_atom": 159, "magnetic_order": "none"}, "notes_on_the_results": {"notes": ["By Löwdin's projections, N's p orbital along the axis of Vzz holds 1.64 electrons, and the two across it 1.23 each on average. These counts move charge from anions to cations, so they compare only between sites with like neighbours, and to about 0.03 electron. In our tests such counts followed large changes of a gradient, but not always those of about 10%.", "Where the asymmetry is near 1, Vzz's sign and axis say little."]}, "run_times": {"this_property": ["r²SCAN+rVV10 single point with electric field gradients (44 atoms, 96 k-points): 10 s on 16 vCPUs (AMD EPYC).", "r²SCAN+rVV10 single point (44 atoms, 96 k-points): 23 s on 16 vCPUs (AMD EPYC).", "Together these used 8.8 vCPU-minutes."]}}